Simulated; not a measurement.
{"material": "amorphous Si₀.₇Ca₀.₃O₁.₀₃N₀.₄₄ on GaN", "family": "amorphous insulators on GaN and silicon carbide", "design": {"channel": "GaN", "host": "Si", "guest": "Ca", "share": 0.3, "nitrogen": 0.3}, "what": "one cell of amorphous Si₀.₇Ca₀.₃O₁.₀₃N₀.₄₄", "formula": "Ca15N22O52Si35", "method": "Quenched from the melt with the learned potential PET-MAD, which also gave the vibrations, and relaxed with its cell in r²SCAN (our DFT code). The gap with vibrations is from one snapshot, so its difference from the gap at rest is noisy. A gap is at Γ. It passes over one filled level for every 20 anions, and up to as many empty ones that are spread over fewer than ten atoms. The optical permittivity is from r²SCAN in VASP.", "check_against_measurements": {"summary": "Barriers for holes were compared with 18 photoemission values from three groups, mostly of simple oxides on GaN. A change of insulator within one group's values was 0.63 eV off, against 1.03 eV for predicting no change, but among the metal oxides alone it was hardly better than predicting no change. Barriers for electrons failed the same check (1.6 eV off, no better than no change), and oxynitrides, the interface's own dipole and the other properties are unchecked.", "properties": {"barrier for holes": {"bar": "missed, with an error in a change of 0.63 eV, where 0.5 was allowed and predicting no change gives 1.03", "least_change_taken_as_resolved": "0.65 eV"}}, "failed": {"barrier for electrons": "an error in a change of 1.63 eV, against a bar of 0.50 and 1.60 for predicting no change"}}, "known_limit": "Against 12 measured cases on GaN and SiC, ten of this method's conduction edges were within about 0.8 eV, as often high as low. MgO's was about 3 eV too low, and that of an oxide of Al and Ti 1.5 eV too high. So a change in the barrier for electrons between insulators was no better than predicting none.", "caveats": ["By our own rule, a cell is partly crystallised if its cations' strongest Bragg peak is over half a perfect crystal's. Glassy ones have 0.15 to 0.4 of it, and some lie between.", "The hybrid's gaps of these glasses can miss those of real films by about 2 eV either way. Silica's is 9.9 eV against a measured 8.9 (Afanas'ev and Stesmans, 2000), and MgO's barriers on GaN are 2.3 eV for holes and 0.1 for electrons, against a measured 1.2 and 2.8 (Supardan and colleagues, 2019)."], "quench_ps": 14.4, "partly_crystallised": false, "density_g_cm3": 2.581, "optical_permittivity_zz": 2.769, "gap_ev": {"r2scan": 3.809, "hse06": 4.711, "dielectric_dependent_pbe0": 6.42, "dielectric_dependent_pbe0_with_vibrations": 6.436}, "cations": {"Ca": {"anions_around": 5.533, "median_bond_angstrom": 2.444}, "Si": {"anions_around": 4.0, "median_bond_angstrom": 1.667}}, "largest_force_left_ev_angstrom": 0.024, "structure_from_learned_potential": {"lattice_angstrom": [[12.08, 0.0, 0.0], [0.0, 12.08, 0.0], [0.0, 0.0, 12.08]], "sites_fractional": [["Ca", 0.0409, 0.3321, 0.9037], ["Si", 0.4487, 0.3797, 0.3644], ["O", 0.0938, 0.7823, 0.1281], ["Ca", 0.6495, 0.5035, 0.5016], ["N", 0.8823, 0.2154, 0.259], ["N", 0.7927, 0.3798, 0.427], ["N", 0.9481, 0.7117, 0.2837], ["Si", 0.9963, 0.76, 0.6358], ["Si", 0.4343, 0.0489, 0.5623], ["N", 0.093, 0.5571, 0.1911], ["Si", 0.2563, 0.4395, 0.4958], ["N", 0.6798, 0.2718, 0.961], ["Ca", 0.7434, 0.7389, 0.7346], ["N", 0.3721, 0.3308, 0.7112], ["N", 0.3473, 0.7335, 0.4433], ["N", 0.3655, 0.3532, 0.2501], ["Si", 0.7706, 0.2784, 0.328], ["Si", 0.5322, 0.7888, 0.8884], ["N", 0.4297, 0.9911, 0.1283], ["Si", 0.9973, 0.5207, 0.0873], ["O", 0.5695, 0.707, 0.355], ["O", 0.0389, 0.5133, 0.7567], ["O", 0.5538, 0.1731, 0.1274], ["O", 0.5601, 0.649, 0.8701], ["Si", 0.3548, 0.907, 0.7475], ["Si", 0.8154, 0.8864, 0.5041], ["O", 0.3076, 0.3517, 0.0392], ["O", 0.3748, 0.605, 0.2942], ["Ca", 0.3587, 0.6153, 0.9224], ["O", 0.5554, 0.0706, 0.937], ["O", 0.1789, 0.7253, 0.3079], ["Ca", 0.0559, 0.962, 0.5048], ["Si", 0.8633, 0.2902, 0.1395], ["O", 0.3224, 0.1304, 0.5664], ["O", 0.9769, 0.4485, 0.5619], ["Si", 0.2656, 0.6406, 0.3668], ["O", 0.5282, 0.3803, 0.0946], ["N", 0.7261, 0.6862, 0.2053], ["Si", 0.3974, 0.4152, 0.1186], ["Si", 0.1075, 0.4665, 0.2973], ["O", 0.0379, 0.9484, 0.9972], ["O", 0.0269, 0.9758, 0.2106], ["O", 0.2147, 0.9168, 0.4249], ["Si", 0.2221, 0.1803, 0.4885], ["O", 0.582, 0.3254, 0.5868], ["Ca", 0.6305, 0.522, 0.1868], ["O", 0.8454, 0.592, 0.4535], ["Si", 0.0699, 0.5241, 0.6277], ["O", 0.4416, 0.0033, 0.6933], ["O", 0.8707, 0.0015, 0.4653], ["N", 0.9289, 0.7929, 0.515], ["N", 0.7674, 0.8091, 0.3909], ["Si", 0.897, 0.4641, 0.4451], ["Si", 0.076, 0.6914, 0.2283], ["O", 0.2339, 0.4736, 0.8392], ["Ca", 0.6476, 0.9989, 0.7205], ["O", 0.6356, 0.8508, 0.8343], ["O", 0.1758, 0.6768, 0.8414], ["O", 0.4722, 0.2543, 0.4135], ["Ca", 0.2488, 0.9242, 0.2411], ["Ca", 0.8434, 0.0296, 0.2856], ["Si", 0.3243, 0.8705, 0.4869], ["O", 0.6281, 0.611, 0.6589], ["Si", 0.1215, 0.5553, 0.859], ["N", 0.7265, 0.3319, 0.1813], ["Si", 0.8783, 0.7172, 0.4061], ["Ca", 0.5332, 0.0624, 0.305], ["O", 0.8961, 0.2822, 0.8061], ["O", 0.5581, 0.4496, 0.3424], ["O", 0.1664, 0.1999, 0.9523], ["O", 0.9041, 0.6197, 0.0851], ["N", 0.4074, 0.8094, 0.8284], ["O", 0.5666, 0.4389, 0.7727], ["O", 0.552, 0.1157, 0.5576], ["N", 0.2083, 0.4836, 0.6201], ["O", 0.0768, 0.8627, 0.6618], ["N", 0.1951, 0.5226, 0.3973], ["O", 0.2357, 0.1818, 0.1532], ["O", 0.412, 0.5827, 0.7331], ["O", 0.7405, 0.8858, 0.6122], ["Si", 0.0063, 0.8873, 0.1102], ["Si", 0.8172, 0.2209, 0.9002], ["N", 0.6162, 0.8968, 0.2288], ["Si", 0.6702, 0.783, 0.2899], ["Si", 0.5054, 0.8734, 0.143], ["Si", 0.6275, 0.2857, 0.0905], ["O", 0.4138, 0.8039, 0.2287], ["O", 0.2536, 0.1642, 0.3551], ["O", 0.3976, 0.5417, 0.0874], ["Si", 0.2534, 0.2639, 0.2615], ["Si", 0.628, 0.1714, 0.8767], ["O", 0.5217, 0.8012, 0.027], ["O", 0.3757, 0.1571, 0.9826], ["O", 0.1536, 0.2971, 0.7373], ["O", 0.5436, 0.2174, 0.7793], ["O", 0.2521, 0.9742, 0.799], ["O", 0.9384, 0.4062, 0.1266], ["O", 0.9884, 0.4549, 0.3514], ["O", 0.3872, 0.4442, 0.4698], ["O", 0.31, 0.8545, 0.6238], ["Ca", 0.1057, 0.8599, 0.8456], ["Si", 0.2702, 0.2248, 0.028], ["O", 0.0768, 0.6535, 0.593], ["N", 0.4306, 0.9573, 0.4599], ["Si", 0.51, 0.3316, 0.7126], ["N", 0.6777, 0.1896, 0.3882], ["Ca", 0.9921, 0.2596, 0.6444], ["O", 0.8805, 0.8372, 0.1155], ["Si", 0.2518, 0.3927, 0.7289], ["Ca", 0.2928, 0.1564, 0.7794], ["Si", 0.8543, 0.7126, 0.1685], ["Ca", 0.2778, 0.6758, 0.6686], ["N", 0.0618, 0.5108, 0.9701], ["N", 0.8966, 0.2207, 0.0192], ["O", 0.1448, 0.3424, 0.2616], ["O", 0.9245, 0.7291, 0.7409], ["O", 0.2138, 0.3145, 0.4863], ["Ca", 0.0447, 0.1198, 0.0827], ["N", 0.7476, 0.1199, 0.8284], ["Si", 0.4401, 0.7183, 0.3313], ["O", 0.1053, 0.1388, 0.5338], ["Si", 0.542, 0.5722, 0.7533], ["Si", 0.5865, 0.2276, 0.4869], ["Si", 0.4777, 0.09, 0.0452]]}, "structure_after_r2scan": {"lattice_angstrom": [[12.059, -0.112, 0.118], [-0.112, 12.276, 0.042], [0.118, 0.042, 11.841]], "sites_fractional": [["Ca", 0.042, 0.3367, 0.9126], ["Si", 0.4517, 0.3816, 0.3608], ["O", 0.0964, 0.7889, 0.1315], ["Ca", 0.6493, 0.509, 0.4959], ["N", 0.885, 0.2174, 0.266], ["N", 0.7902, 0.3821, 0.4306], ["N", 0.9423, 0.7083, 0.2779], ["Si", 0.004, 0.7633, 0.6296], ["Si", 0.4321, 0.0506, 0.5661], ["N", 0.0927, 0.56, 0.1872], ["Si", 0.2586, 0.4404, 0.4956], ["N", 0.686, 0.2687, 0.9586], ["Ca", 0.7528, 0.7347, 0.7435], ["N", 0.3693, 0.3333, 0.7164], ["N", 0.3409, 0.7361, 0.4485], ["N", 0.3666, 0.3535, 0.2482], ["Si", 0.7727, 0.2814, 0.3307], ["Si", 0.5338, 0.787, 0.8905], ["N", 0.4324, 0.9898, 0.13], ["Si", 0.993, 0.5148, 0.0893], ["O", 0.5648, 0.7136, 0.3657], ["O", 0.0383, 0.5202, 0.7518], ["O", 0.5585, 0.1701, 0.13], ["O", 0.5607, 0.6492, 0.8743], ["Si", 0.3548, 0.9073, 0.7538], ["Si", 0.8156, 0.8813, 0.5068], ["O", 0.3117, 0.3523, 0.0339], ["O", 0.3709, 0.611, 0.2948], ["Ca", 0.3566, 0.6137, 0.9237], ["O", 0.5577, 0.0721, 0.9344], ["O", 0.1727, 0.7232, 0.3122], ["Ca", 0.0531, 0.9687, 0.4945], ["Si", 0.869, 0.2828, 0.14], ["O", 0.3209, 0.1312, 0.5716], ["O", 0.9809, 0.4543, 0.5574], ["Si", 0.2606, 0.6425, 0.3702], ["O", 0.5326, 0.3715, 0.0899], ["N", 0.7168, 0.6871, 0.2074], ["Si", 0.4042, 0.411, 0.1146], ["Si", 0.107, 0.469, 0.2957], ["O", 0.0381, 0.9435, 0.9918], ["O", 0.9902, 0.9681, 0.2038], ["O", 0.2153, 0.9172, 0.419], ["Si", 0.2225, 0.1841, 0.4945], ["O", 0.5795, 0.3299, 0.5875], ["Ca", 0.6306, 0.5228, 0.1668], ["O", 0.8435, 0.5917, 0.4553], ["Si", 0.075, 0.5302, 0.6216], ["O", 0.4414, 0.0046, 0.6984], ["O", 0.8666, 0.9983, 0.469], ["N", 0.9294, 0.7915, 0.5121], ["N", 0.7662, 0.8061, 0.3936], ["Si", 0.8956, 0.4665, 0.4449], ["Si", 0.0735, 0.6916, 0.227], ["O", 0.2286, 0.4759, 0.8435], ["Ca", 0.6488, 0.9925, 0.7239], ["O", 0.6415, 0.8472, 0.8385], ["O", 0.1804, 0.6785, 0.8353], ["O", 0.4744, 0.2594, 0.4121], ["Ca", 0.2549, 0.9105, 0.2315], ["Ca", 0.8273, 0.038, 0.2921], ["Si", 0.3203, 0.8739, 0.4888], ["O", 0.6349, 0.6097, 0.6611], ["Si", 0.119, 0.5612, 0.8552], ["N", 0.7331, 0.3295, 0.1801], ["Si", 0.8749, 0.716, 0.4052], ["Ca", 0.531, 0.0629, 0.3099], ["O", 0.9015, 0.2848, 0.8081], ["O", 0.5603, 0.453, 0.3323], ["O", 0.1706, 0.2005, 0.9489], ["O", 0.8801, 0.5866, 0.1003], ["N", 0.4113, 0.8074, 0.8275], ["O", 0.566, 0.4402, 0.7789], ["O", 0.5477, 0.1206, 0.5586], ["N", 0.2125, 0.4884, 0.621], ["O", 0.0815, 0.8688, 0.6495], ["N", 0.1933, 0.5216, 0.3984], ["O", 0.2316, 0.1867, 0.1545], ["O", 0.416, 0.581, 0.7348], ["O", 0.7425, 0.8773, 0.6197], ["Si", 0.9962, 0.8791, 0.103], ["Si", 0.8192, 0.2183, 0.8985], ["N", 0.6188, 0.8994, 0.2329], ["Si", 0.6676, 0.7845, 0.2937], ["Si", 0.5094, 0.8761, 0.146], ["Si", 0.6335, 0.2825, 0.0908], ["O", 0.4154, 0.8064, 0.2326], ["O", 0.2531, 0.1702, 0.359], ["O", 0.4153, 0.5364, 0.0856], ["Si", 0.2516, 0.2677, 0.2632], ["Si", 0.6296, 0.1741, 0.8709], ["O", 0.5222, 0.8018, 0.031], ["O", 0.3785, 0.1577, 0.9876], ["O", 0.1498, 0.3026, 0.7385], ["O", 0.5412, 0.2225, 0.781], ["O", 0.253, 0.9717, 0.8097], ["O", 0.9572, 0.3888, 0.1176], ["O", 0.9828, 0.4582, 0.3433], ["O", 0.3898, 0.4467, 0.4667], ["O", 0.3072, 0.8583, 0.6287], ["Ca", 0.1008, 0.8547, 0.8382], ["Si", 0.2726, 0.2263, 0.0274], ["O", 0.0827, 0.6582, 0.585], ["N", 0.4286, 0.9603, 0.4624], ["Si", 0.5075, 0.3355, 0.7163], ["N", 0.6789, 0.1915, 0.3907], ["Ca", 0.9908, 0.2653, 0.6426], ["O", 0.884, 0.8052, 0.0865], ["Si", 0.2499, 0.3959, 0.7322], ["Ca", 0.2846, 0.1566, 0.7796], ["Si", 0.847, 0.6985, 0.1651], ["Ca", 0.2911, 0.6779, 0.6638], ["N", 0.0508, 0.522, 0.9661], ["N", 0.8956, 0.209, 0.0201], ["O", 0.1452, 0.3463, 0.2654], ["O", 0.9376, 0.736, 0.7441], ["O", 0.2156, 0.3162, 0.494], ["Ca", 0.0421, 0.1091, 0.0775], ["N", 0.7486, 0.124, 0.8187], ["Si", 0.4372, 0.7206, 0.3367], ["O", 0.1047, 0.1401, 0.5403], ["Si", 0.5455, 0.5714, 0.7568], ["Si", 0.5855, 0.2319, 0.4886], ["Si", 0.4804, 0.0904, 0.0463]]}, "run_times": ["r²SCAN and HSE06 on the channel's crystal in our DFT code (4 atoms): 11 s on 16 vCPUs (Intel Xeon).", "melt, quench and vibrations of the glass with PET-MAD, 6 runs (124 atoms): 1,446 to 1,558 s each on 4 vCPUs (Intel Xeon).", "r²SCAN relaxation of the glass in our DFT code, 6 runs (124 atoms): 259 to 602 s each on 16 vCPUs (Intel Xeon).", "levels of the glass in our DFT code, once with HSE06 and twice with dielectric-dependent PBE0, 6 runs (124 atoms): 374 to 1,084 s each on 16 vCPUs (Intel Xeon).", "melt and quench of the insulator on the channel with PET-MAD, 10 runs (300 atoms): 548 to 1,594 s each on 16 vCPUs (AMD EPYC, Intel Xeon).", "r²SCAN relaxation of the stack in our DFT code, 10 runs (390 atoms): 411 to 1,501 s each on 16 vCPUs (Intel Xeon)."]}